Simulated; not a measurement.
{"material": "amorphous Sb₅₇Ga₅Se₃₈", "nominal_atomic_percent": {"Ga": 5.0, "Sb": 57.0, "Se": 38.0}, "how_its_cells_were_made": "A learned potential (a NEP) cooled 6 melts of about 100 atoms (starting temperature 1200 K) at 0.7 K/ps, under 0.3 GPa, and another, PET-MAD, annealed them. VASP, in r²SCAN+rVV10 without spin, then relaxed each glass's atoms and volume at 0 K. The melts were cooled under a load, which was chosen to bring six trial glasses near their measured densities. So fast a quench leaves more disorder than a real glass has, and the composition may really crystallise or unmix.", "cells": 6, "density": {"method": "The volume that VASP's r²SCAN+rVV10 gave after the learned potential's quench.", "known_error": "It was about 4% under the measured density in 32 chalcogenide glasses and films.", "g_per_cm3": 5.57}, "thermal_conductivity": {"method": "Calculated by the harmonic theory of Allen and Feldman, in r²SCAN+rVV10 without spin, by our plane-wave PAW DFT code. That relaxed each cell's atoms again at its volume, to 0.003 eV/Å, and found its force constants by perturbation theory, at 420 eV and Γ. They were interpolated to 4×4×4 wavevectors. The long-ranged forces of the Born charges are left out in every cell, where the filled and empty levels at that k-point, which may be a defect's, lie within 0.5 eV, and the levels there are smeared by 0.05 eV. A mode's diffusivity sums its couplings to the others by the heat flux, and we gave that sum's delta function a Gaussian's standard deviation of 0.33 to 0.34 meV, which is four spacings of the lower half of the modes. The modes have Bose–Einstein statistics, and the structure is frozen at every temperature. Anharmonicity, the long free paths of sound waves, any electrons' heat and a film's interfaces are left out.", "known_error": "It usually reads low, and it failed its check on changes. For about 35 chalcogenide glasses and films at room temperature, it gave a median of about 0.75 of the measured value, and 0.6 to 1.15 for eight in ten. Most bulk selenides read about 0.7, as did Ge₂Sb₂Te₅, the best-measured film, while one laboratory's films and two Te-rich glasses mostly read high. It followed the changes among bulk Ge–Ga–Se glasses, but among like tellurides it did worse than assuming none. Other temperatures are unchecked, and many such glasses soften or crystallise below 600 K.", "numerical_tests": "In tests on about ten chalcogenide cells, another k-point moved the value at 300 K by up to 4%, and the recommended 500 eV by about 1% at most. Leaving out the Born charges' forces lowered it by 2 to 6%. VASP's force constants, with our own sum, gave 7% more in one cell. Twice the atoms moved GeSe₂'s by −1 ± 3%.", "at_300_k_w_per_m_k": 0.158, "its_standard_error_over_the_cells": 0.003, "by_cell_at_300_k_w_per_m_k": {"1": 0.161, "2": 0.154, "3": 0.159, "4": 0.146, "5": 0.161, "6": 0.165}, "thermal_diffusivity_at_300_k_mm2_per_s": 0.121, "by_temperature_w_per_m_k": {"100 K": 0.146, "150 K": 0.153, "200 K": 0.156, "250 K": 0.157, "300 K": 0.158, "400 K": 0.159, "500 K": 0.159, "600 K": 0.159}}, "minimum_thermal_conductivity": {"method": "Cahill and Pohl's formula, for comparison, with the speeds of sound from Voigt's averages of VASP's r²SCAN+rVV10 elastic constants. For those a learned potential proposed how the ions follow a strain.", "known_error": "It reads high. For about 35 chalcogenides, the value at 300 K was a median 1.3 times the measured one, and 1.1 to 2.1 for eight in ten. Such cells' Young's moduli average about 14% under the measured ones, so the speeds are probably a little low.", "longitudinal_and_transverse_speeds_km_per_s": [2.41, 1.33], "at_300_k_w_per_m_k": 0.28, "at_high_temperature_w_per_m_k": 0.29}, "thermodynamics": {"method": "Our harmonic sums over the same r²SCAN+rVV10 modes of our DFT code, at constant volume.", "known_error": "They weren't checked against measurements. They leave out anharmonicity, expansion, the glass transition and the configurational entropy.", "heat_capacity_j_per_g_k": {"100 K": 0.189, "150 K": 0.215, "200 K": 0.226, "250 K": 0.232, "300 K": 0.235, "400 K": 0.238, "500 K": 0.24, "600 K": 0.24}, "vibrational_entropy_at_300_k_j_per_k_and_mole_of_atoms": 45.4, "zero_point_energy_mev_per_atom": 21.2}, "vibrations": {"method": "Our sums over the same harmonic r²SCAN+rVV10 modes and Allen–Feldman diffusivities of our DFT code, with the cells pooled. A participation ratio is 1 where all atoms share a mode's energy equally.", "known_error": "They weren't checked against measurements. In four cells of various glasses, VASP's wavenumbers agreed within about 5 cm⁻¹ (root mean square). So small a cell describes the lowest band poorly, and overstates a localised mode's participation ratio.", "columns": ["per cent of the modes", "their mean diffusivity in mm²/s", "per cent of the conductivity at 300 K", "their mean participation ratio at Γ"], "by_wavenumber_per_cm": {"0 to 20": [2.3, 0.525, 10.5, 0.41], "20 to 40": [10.1, 0.303, 26.2, 0.5], "40 to 60": [13.7, 0.213, 24.9, 0.5], "60 to 80": [13.4, 0.149, 16.9, 0.47], "80 to 100": [10.3, 0.102, 8.8, 0.37], "100 to 120": [5.7, 0.051, 2.4, 0.21], "120 to 140": [5.8, 0.034, 1.6, 0.16], "140 to 160": [10.4, 0.036, 3.0, 0.19], "160 to 180": [9.6, 0.034, 2.7, 0.19], "180 to 200": [6.9, 0.029, 1.6, 0.14], "200 to 220": [6.6, 0.021, 1.1, 0.12], "220 to 240": [2.5, 0.009, 0.2, 0.07], "240 to 260": [1.9, 0.005, 0.1, 0.04], "260 to 280": [0.8, 0.001, 0.0, 0.03], "280 to 300": [0.1, 0.0, 0.0, 0.02]}}, "run_times": ["r²SCAN+rVV10 relaxation, perturbation theory and Allen–Feldman sums in our DFT code, 6 runs (100 atoms): 3,280 to 3,845 s each on 16 vCPUs (AMD EPYC)."]}